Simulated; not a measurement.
{"title": "A matched pair for the selective deposition of Ru: Ru(EtCp)(dmpd), with EtOH as the inhibitor, on Ru(0001) and on SiO₂", "precursor": "Ru(EtCp)(dmpd) [(2,4-dimethylpentadienyl)(ethylcyclopentadienyl)ruthenium]", "inhibitor": "EtOH [ethanol]", "co-reactant": "H₂ [hydrogen]", "series": ["Selective deposition: each precursor, after EtOH [ethanol], on two surfaces. The first is bare Ru(0001), and the second is amorphous SiO₂ with 4.1 OH per nm²", "Selective deposition: Ru(EtCp)(dmpd) [(2,4-dimethylpentadienyl)(ethylcyclopentadienyl)ruthenium], after each inhibitor, on two surfaces. The first is bare Ru(0001), and the second is amorphous SiO₂ with 4.1 OH per nm²"], "method": "Plane-wave PAW DFT, on periodic slabs. Learned potentials quenched any glass and proposed the poses and paths, and r²SCAN+rVV10 refined the lowest, so it gives the structures, bond lengths and charges. The other functionals' energies are single points on those structures, with hybrids only where the slab has a gap. A lower pose or path may exist, and only a few sorts of first reaction were searched. On a layer those were up to three sorts at what is left of the surface, and one attack on the inhibitor.", "known_errors": "Such calculations failed our test of whether they predict a measured selectivity. A kinetic rule, which we fixed beforehand, turned their energies into a call of growth on one surface, on the other, or with no selectivity. It was right for 22 of 50 published cases (44%), where always saying “no selectivity” is right for 25. Of the 25 selective cases it got 6 and had 3 backwards, and it called 9 of the other 25 selective. Where all the functionals agreed it was right for 19 of 38. On 24 further cases it got 11, as does that same guess. This tests the slabs, the energies and that rule together, and says nothing of any one energy's accuracy. The simpler comparisons of rates that are given here weren't tested themselves, and neither they nor the methods' agreement should be read as a forecast of whether or where a film grows. Each surface is one small, ideal patch, which is taken to stay as it is. A rate is that of the most reactive site that was found, however scarce, so a face with few such sites can seem as reactive as one with many. Steps, grain boundaries, dirt, later reactions, the precursor's decomposition in the gas and the growth of nuclei are left out, so a ratio of first steps' rates isn't a film's selectivity. This method's transition states missed our check against measurements: r²SCAN+rVV10 put 18 of 19, mostly of small molecules on silicon and metals, lower against the gas than experiments do, and was off by 0.38 eV on average (76% of their mean size, or 3.7 decades in a rate at 250 °C), and rev-vdW-DF2 by 0.30 eV (59%). A second check judged r²SCAN+rVV10's mean errors by pass marks that we fixed beforehand. Its measurements are mostly of small molecules, and its desorptions mostly of weakly bound ones, near 200 K. The 55 free-energy barriers to desorption from metals were 22% off, mostly too high, which passes, but is no better than guessing one value for all (rev-vdW-DF2 was 30% off, mostly too low, and misses). Without Au and Ag r²SCAN+rVV10's error is 32%, which would miss. The 31 on bare oxides and graphite were 18% off, which passes (rev-vdW-DF2 was 29% off, and misses). The 20 prefactors of desorption were 1.5 decades off, mostly too high, which only just passes, but is no better than guessing one value for all. The 16 free-energy barriers to a first reaction on metals were 26% off, mostly too low, which misses (rev-vdW-DF2 was 26% off, mostly too low, and misses). The 14 free-energy barriers to a layer's decomposition on metals were 51% off, mostly too high, which misses, and is no better than guessing one value for all (rev-vdW-DF2 was 50% off, and misses). The worst was four times too high, in a perfect layer that left its fragments no free site, and 3 more layers gave no value. The 10 chances that a precursor reacts at a collision were 4.2 decades off, too high in 8, which misses, and is no better than guessing one value for all (rev-vdW-DF2 was 4.0 decades off, too high in 8, and misses). About half of those references are our estimates from the dose that saturates a face, whereas the calculation is for its best site. The 12 chances that H₂ or CH₄ reacts at a collision with a metal were 1.6 decades off, too high in 12, which passes (rev-vdW-DF2 was 1.0 decades off, too high in 10, and passes). The 43 full layers' densities were 27% off, which misses. On metals the outcome was right for 42 of 43 molecules that react on heating, and 18 of 27 that leave whole, which misses. Another 5 of its slowest cases hadn't ended. No rate was checked for a precursor of Mo, Ru or Hf, on a native oxide, or for any precursor on a layer. The SiO₂ slab isn't in its lowest form. The values here count from the slab as it was prepared, unless they say otherwise.", "definitions": "Energies are electronic ones, in eV, with no zero-point term. A binding energy, a top and a reaction energy count from the surface and the molecule apart, and are negative where they lie lower. A reaction's top is its highest saddle, or what stands in for one, and its products may lie higher still. Its barrier is that top above the whole molecule's bound state, as it's given. No barrier was searched between that state and the gas or a path's start, so the desorption barrier is taken as the binding's size. A reaction's values are those of the site where its path was followed, and its product may lie lower at another. A table of the fastest reaction's rates takes each method's own fastest at each temperature. But on a layer each reaction's way in from the gas was followed too, and gives the top where it's the harder step. A layer's loss counts from the intact layer, with any co-reactant apart. It's that of one of the better-held molecules, so a weaker one may go sooner, and the last ones later. A method that has no value for it is given r²SCAN+rVV10's in the fates. Those and the uptakes are a freshly dosed layer's, before any co-reactant. A star marks what is bound to the surface, and ·H a molecule or ligand that has taken up a hydrogen.", "rates": {"about": "Rates are by transition-state theory, from each named method's energies on r²SCAN+rVV10's structures, with a value for each temperature. The spread is the range of the methods' logarithms. rev-vdW-DF2 and optB88-vdW are close kin, so their agreement shows little. Gases are ideal, with their translation, rigid rotation, symmetry number and spin. Calculated vibrations are r²SCAN+rVV10's harmonic ones, of the whole molecule and of the surface's light atoms that it engages. A small imaginary one counts as real, and any under 50 cm⁻¹ is raised to that. Estimated vibrations come from a rule of ours, which turns a gas's rigid motions into soft vibrations and is fitted to calculated ones, so their prefactors are only typical ones. On 919 calculated states, most of them outside that fit, it misses the free energy's thermal part by 12% on average (about 13-fold in a rate at 280 °C), and by far more with bulky ligands, so it's shifted to match a like calculated state where there is one. For a bulky precursor that is bonded or reacting on an insulator's layer, that shift instead comes from fits of ours to how tightly its structure is held, made on about 4,000 calculated states. With each face left out in turn, they miss those states' thermal part by 5% on average (about threefold in a rate at 250 °C). They're less sure in the most crowded states, and at a top that is no saddle. On a conductor's layer the same fits are used, and are less sure, since they were made on insulators. They're corrected there by half of their mean miss on the clean face, for that precursor or else for others. Every site is taken to cover 0.2 nm², to match the calculated one, to ignore its neighbours and to trap each molecule that strikes it while it's empty. Desorption follows from that by detailed balance. “At once” marks a constant over kT/h, about 10¹³ s⁻¹, where this theory fails and no spread is given. A reaction's rate is how fast an unreacted site is converted for good, if that were its only reaction. A product can fall back until its by-product leaves, or until a further step uses it up, which is assumed to take a second. Only the time that a site spends unreacted is counted, so a rate can exceed that step's. A layer's group that leaves as a molecule counts as lost only once it's in the gas. An H atom that splits off an arriving molecule on a metal is assumed not to return. The rate includes the wait for a molecule, so it can't exceed the collisions, and methods that all reach that limit may still differ on the barrier. Tunnelling, other conformers and a weakly bound molecule's free gliding are left out, so the spread isn't the whole error. These are single steps on an ideal face, and not rates of growth.", "celsius": [150, 250, 350], "pressures_Pa": {"precursor": 10, "inhibitor": 100, "co-reactant": 100}}, "surfaces": {"Ru(0001)": {"is": "bare Ru(0001)", "work_function_eV": {"r²SCAN+rVV10": 5.15}}, "SiO₂": {"is": "amorphous SiO₂ with 4.1 OH per nm²", "note": "This is one patch of 1.5 nm² of one glass, whose sites differ from each other and from other patches'. It has strained small rings, and hollows about 5 Å deep.", "slab's_band_edges_from_the_vacuum_eV": {"r²SCAN+rVV10": {"highest_filled": -8.15, "lowest_empty": -1.93}, "HSE06-D3(BJ)": {"highest_filled": -9.09, "lowest_empty": -1.75}}}}, "precursor_on_the_clean_surfaces": {"Ru(0001)": {"cell": "1.01 nm², 64 atoms before the gas, 3×3 k-points and 510 eV", "doubts": ["Some of these results are doubtful; see the notes after them."], "whole_molecule": {"shortest_distances_Å": {"its Ru to the face's Ru": 2.6, "its C to the face's Ru": 2.1}, "its_most_stretched_bond": "Ru–C, by 100%", "bader_charge_of_the_bound_molecule_e": -0.73, "binding_energy_eV": {"r²SCAN+rVV10": -3.23, "rev-vdW-DF2": -2.71, "optB88-vdW": -2.52, "spread": "0.71 eV (22%)"}, "vibrations": "calculated", "desorption": {"log10_prefactor_per_second_at_250_C": 19.5, "log10_rate_constant_per_second": {"r²SCAN+rVV10": [-21.1, -13.4, -8.1], "rev-vdW-DF2": [-14.9, -8.3, -3.9], "optB88-vdW": [-12.7, -6.5, -2.3], "spread": [8.4, 6.9, 5.8]}}}, "fastest_reaction_by_r²SCAN+rVV10_at_250_C": {"equation": "Ru(EtCp)(dmpd) → C₁₄H₁₉Ru* + H*, by C–H scission", "doubts": ["Its top is the highest structure on the lowest way through all that DFT's search calculated, and may be no true saddle.", "Some of these results are doubtful; see the notes after them."], "sort": "scission of one of its C–H bonds", "lengths_at_its_top_Å": {"C–H, parting": 1.54}, "bader_charge_of_the_gas's_atoms_at_its_end_e": -1.09, "barrier_eV": {"r²SCAN+rVV10": 0.22, "rev-vdW-DF2": 0.22, "optB88-vdW": 0.28, "spread": "0.06 eV (27%)"}, "top_eV": {"r²SCAN+rVV10": -3.01, "rev-vdW-DF2": -2.49, "optB88-vdW": -2.24, "spread": "0.77 eV (26%)"}, "reaction_energy_eV": {"r²SCAN+rVV10": -3.53, "rev-vdW-DF2": -2.98, "optB88-vdW": -2.74, "spread": "0.79 eV (22%)"}, "vibrations": "calculated", "log10_prefactor_per_second_at_250_C": 13.0, "notes_on_the_results": {"doubts": ["An approximate top stands in for its transition state, so its rate is rough."]}}, "log10_rate_of_the_fastest_reaction_per_site_per_second": {"r²SCAN+rVV10": [4.2, 4.1, 4.1], "rev-vdW-DF2": [4.2, 4.1, 4.1], "optB88-vdW": [4.2, 4.1, 4.1], "spread": [0.0, 0.0, 0.0]}, "notes_on_the_results": {"doubts": ["The bound molecule comes within 2.5 Å of its periodic image, so its energy includes that contact.", "The bound molecule has a bond far longer than in the gas (Ru–C, by 100%), so it's only loosely called whole. Its binding, and the barriers that count from it, are those of a molecule that has already opened or partly come apart."]}}}, "inhibitor_on_the_clean_surfaces": {"Ru(0001)": {"cell": "1.01 nm², 64 atoms before the gas, 3×3 k-points and 540 eV", "whole_molecule": {"shortest_distances_Å": {"its O to the face's Ru": 2.25}, "bader_charge_of_the_bound_molecule_e": 0.02, "binding_energy_eV": {"r²SCAN+rVV10": -1.01, "rev-vdW-DF2": -0.82, "optB88-vdW": -0.85, "spread": "0.19 eV (19%)"}, "vibrations": "calculated", "desorption": {"log10_prefactor_per_second_at_250_C": 16.4, "log10_rate_constant_per_second": {"r²SCAN+rVV10": [5.4, 7.5, 8.9], "rev-vdW-DF2": [7.6, 9.3, 10.5], "optB88-vdW": [7.2, 9.0, 10.2], "spread": [2.2, 1.8, 1.6]}}}, "fastest_reaction_by_r²SCAN+rVV10_at_250_C": {"equation": "EtOH → C₂H₅O* + H*, by C–H scission", "doubts": ["Some of these results are doubtful; see the notes after them."], "sort": "scission of one of its C–H bonds", "lengths_at_its_top_Å": {"C–H, parting": 1.52}, "bader_charge_of_the_gas's_atoms_at_its_end_e": -0.55, "barrier_eV": {"r²SCAN+rVV10": 0.56, "rev-vdW-DF2": 0.59, "optB88-vdW": 0.7, "spread": "0.14 eV (25%)"}, "vibrations": "calculated", "log10_prefactor_per_second_at_250_C": 12.0, "notes_on_the_results": {"doubts": ["By r²SCAN+rVV10 at 250 °C its H could return within a second, so its rate holds only if that H is carried off."]}}, "log10_rate_of_the_fastest_reaction_per_site_per_second": {"r²SCAN+rVV10": [5.5, 5.4, 5.0], "rev-vdW-DF2": [4.8, 4.2, 3.8], "optB88-vdW": [4.6, 4.0, 3.7], "spread": [0.9, 1.4, 1.3]}, "other_reactions": [{"equation": "EtOH → OEt* + H*, by O–H scission"}]}, "SiO₂": {"whole_molecule": {"shortest_distances_Å": {"its O to the face's H": 1.59, "its H to the face's O": 1.91}, "bader_charge_of_the_bound_molecule_e": 0.04, "binding_energy_eV": {"r²SCAN+rVV10": -1.0, "rev-vdW-DF2": -0.98, "optB88-vdW": -1.11, "HSE06-D3(BJ)": -1.01, "ωB97M-V": -0.96, "spread": "0.15 eV (15%)"}, "vibrations": "calculated", "desorption": {"log10_prefactor_per_second_at_250_C": 17.0, "log10_rate_constant_per_second": {"r²SCAN+rVV10": [6.3, 8.3, 9.7], "rev-vdW-DF2": [6.5, 8.5, 9.9], "optB88-vdW": [5.0, 7.3, 8.8], "HSE06-D3(BJ)": [6.1, 8.2, 9.6], "ωB97M-V": [6.7, 8.7, 10.0], "spread": [1.7, 1.4, 1.2]}}}, "fastest_reaction_by_r²SCAN+rVV10_at_250_C": {"equation": "OH* + EtOH → OEt* + H₂O", "doubts": ["Some of these results are doubtful; see the notes after them."], "sort": "condensation of its O–H with the face's O–H group", "lengths_at_its_top_Å": {"O–H, parting": 1.16, "Si–O, forming": 1.79, "H–O, forming": 1.18}, "barrier_eV": {"r²SCAN+rVV10": 1.32, "rev-vdW-DF2": 1.33, "optB88-vdW": 1.42, "HSE06-D3(BJ)": 1.5, "ωB97M-V": 1.47, "spread": "0.18 eV (14%)"}, "reaction_energy_with_the_by_product_in_the_gas_eV": {"r²SCAN+rVV10": -0.16, "rev-vdW-DF2": -0.16, "optB88-vdW": -0.21, "HSE06-D3(BJ)": -0.16, "ωB97M-V": -0.19, "spread": "0.05 eV (31%)"}, "desorption_barrier_of_the_by_product_eV": "The products lie under 0.1 eV higher apart than where the path ended, which may be a strained state.", "vibrations": "calculated", "log10_prefactor_per_second_at_250_C": 11.5, "notes_on_the_results": {"doubts": ["A stretch of its way has no located saddle, and a higher one may lie there.", "One of its bonds parts where no saddle was located, so its saddle is that of another stage."]}}, "log10_rate_of_the_fastest_reaction_per_site_per_second": {"r²SCAN+rVV10": [-3.2, -2.5, -2.2], "rev-vdW-DF2": [-3.6, -2.9, -2.5], "optB88-vdW": [-3.5, -2.5, -2.1], "HSE06-D3(BJ)": [-4.0, -4.3, -3.6], "ωB97M-V": [-4.3, -4.2, -3.7], "spread": [1.1, 1.8, 1.6]}, "other_reactions": [{"equation": "EtOH → OEt* + H*, by O–H scission, opening one of the face's Si–O bonds", "notes_on_the_results": {"doubts": ["At 250 °C its product mostly falls back.", "A path with a saddle 0.37 eV lower was passed over, for its poorer product or its other stages."]}}]}}, "inhibitor_layers": {"Ru(0001)": {"form": "a layer of C₂H₅O from EtOH, held by O–Ru bonds (EtOH → C₂H₅O* + ½ H₂)", "molecules_in_the_cell": 9, "molecules_per_nm2": 5.7, "height_Å": 4.6, "bonds_to_the_face": {"O–Ru": {"for_each_molecule": 2.6, "mean_Å": 2.17}}, "share_of_the_face_hidden_from_above": 0.93, "widest_opening_from_above_Å": 1.1, "widest_opening_with_one_missing_Å": 1.6, "energy_of_adding_the_first_eV": {"r²SCAN+rVV10": -1.15, "rev-vdW-DF2": -1.01, "optB88-vdW": -1.08, "spread": "0.14 eV (12%)"}, "loss_by_heat": {"equation": "C₂H₅O* → C₂H₄O + H*", "doubts": ["Some of these results are doubtful; see the notes after them."], "top_eV": {"r²SCAN+rVV10": 0.62, "rev-vdW-DF2": 0.59, "optB88-vdW": 0.67, "spread": "0.08 eV (13%)"}, "note": "In r²SCAN+rVV10 its top is crossed far faster than this, and the rate is set by the escape of what leaves.", "reaction_energy_with_the_by_product_adsorbed_eV": {"r²SCAN+rVV10": -0.02, "rev-vdW-DF2": -0.02, "optB88-vdW": 0.07, "spread": "0.09 eV"}, "reaction_energy_with_the_by_product_in_the_gas_eV": {"r²SCAN+rVV10": 1.34, "rev-vdW-DF2": 1.13, "optB88-vdW": 1.29, "spread": "0.21 eV (16%)"}, "vibrations": "calculated", "log10_rate_per_molecule_per_second": {"r²SCAN+rVV10": [3.2, 6.1, 8.0], "rev-vdW-DF2": [5.7, 8.0, 9.2], "optB88-vdW": [4.8, 7.2, 8.6], "spread": [2.5, 1.9, 1.2]}, "notes_on_the_results": {"doubts": ["The layer is crowded, in that its weakest molecule gains 0.6 eV less than a lone one in r²SCAN+rVV10. Any one molecule's loss can relieve that, so a fast loss may only thin the layer."]}}}, "SiO₂": {"form": "a layer of C₂H₅O from EtOH, held by O–Si bonds, in place of some of the face's OH (EtOH + OH* → C₂H₅O* + H₂O)", "molecules_in_the_cell": 5, "molecules_per_nm2": 3.4, "height_Å": 2.1, "bonds_to_the_face": {"O–Si": {"for_each_molecule": 1.0, "mean_Å": 1.61}}, "hydrogen_bonds": {"the face's O–H to its O": {"for_each_molecule": 0.2, "mean_Å": 2.04}}, "share_of_the_face_hidden_from_above": 0.62, "widest_opening_from_above_Å": 4.2, "widest_opening_with_one_missing_Å": 4.8, "face's_protons_left_in_the_cell": {"O–H": 1}, "energy_of_adding_the_first_eV": {"r²SCAN+rVV10": -0.2, "rev-vdW-DF2": -0.21, "optB88-vdW": -0.29, "HSE06-D3(BJ)": -0.23, "ωB97M-V": -0.24, "spread": "0.09 eV (45%)"}, "loss_by_heat": {"equation": "C₂H₅O* + H* → EtOH", "doubts": ["Some of these results are doubtful; see the notes after them."], "top_eV": {"rev-vdW-DF2": 1.51, "optB88-vdW": 1.58, "HSE06-D3(BJ)": 1.62, "ωB97M-V": 1.69}, "reaction_energy_with_the_by_product_in_the_gas_eV": {"r²SCAN+rVV10": 2.22, "rev-vdW-DF2": 2.04, "optB88-vdW": 2.22, "HSE06-D3(BJ)": 2.13, "ωB97M-V": 2.23, "spread": "0.19 eV (9%)"}, "vibrations": "calculated", "log10_rate_per_molecule_per_second": {"r²SCAN+rVV10": [-8.2, -3.4, -0.4], "rev-vdW-DF2": [-6.0, -1.8, 0.8], "optB88-vdW": [-8.2, -3.4, -0.2], "HSE06-D3(BJ)": [-7.1, -2.7, 0.0], "ωB97M-V": [-8.3, -3.6, -0.7], "spread": [2.3, 1.8, 1.5]}, "notes_on_the_results": {"doubts": ["Another proposed path, which might be lower, came to nothing in DFT.", "The step C₂H₅O* + H* → EtOH uses up a cell's 1 remaining acidic H, so by itself it can take at most 1 of its 5 molecules, and only thins the layer."]}}, "loss_by_H₂": {"equation": "C₂H₅O* + H₂ → EtOH + H*", "doubts": ["Some of these results are doubtful; see the notes after them."], "top_eV": {"r²SCAN+rVV10": 2.14, "rev-vdW-DF2": 2.09, "optB88-vdW": 2.14, "HSE06-D3(BJ)": 2.12, "ωB97M-V": 2.24, "spread": "0.15 eV (7%)"}, "reaction_energy_with_the_by_product_in_the_gas_eV": {"r²SCAN+rVV10": 1.33, "rev-vdW-DF2": 1.22, "optB88-vdW": 1.37, "HSE06-D3(BJ)": 1.21, "ωB97M-V": 1.31, "spread": "0.16 eV (12%)"}, "vibrations": "calculated", "log10_rate_per_molecule_per_second": {"r²SCAN+rVV10": [-22.4, -17.4, -14.0], "rev-vdW-DF2": [-21.8, -16.9, -13.6], "optB88-vdW": [-22.5, -17.4, -14.0], "HSE06-D3(BJ)": [-22.2, -17.2, -13.8], "ωB97M-V": [-23.6, -18.4, -14.8], "spread": [1.8, 1.5, 1.2]}, "notes_on_the_results": {"doubts": ["One of its bonds parts where no saddle was located, so its saddle is that of another stage."]}}, "notes_on_the_results": {"doubts": ["By r²SCAN+rVV10 this form wouldn't be taken up in 100 s at 100 Pa and then stay for a second, between 100 and 300 °C, so the layer may not form."]}}}, "precursor_on_a_full_layer": {"Ru(0001)": {"note": "These take the layer as given, though r²SCAN+rVV10 doesn't show it to stay at 150 or 250 or 350 °C.", "cell": "1.57 nm², with 172 atoms in the slab and its layer, 2×2 k-points and a cutoff of 540 eV", "whole_molecule": {"shortest_distances_Å": {"its H to an inhibitor's H": 2.19}, "height_of_its_Ru_above_the_undisturbed_layer's_highest_heavy_atom_Å": 3.2, "bader_charge_of_the_bound_molecule_e": 0.0, "binding_energy_eV": {"r²SCAN+rVV10": -0.61, "rev-vdW-DF2": -0.53, "optB88-vdW": -0.77, "spread": "0.24 eV (39%)"}, "vibrations": "estimated", "desorption": {"log10_rate_constant_per_second": {"r²SCAN+rVV10": [12.9, "at once", "at once"], "rev-vdW-DF2": ["at once", "at once", "at once"], "optB88-vdW": [11.0, 12.6, "at once"]}}}, "fastest_reaction_by_r²SCAN+rVV10_at_250_C": {"equation": "Ru(EtCp)(dmpd) → C₁₄H₁₉Ru* + H*, by C–H scission", "doubts": ["Some of these results are doubtful; see the notes after them."], "sort": "scission of one of its C–H bonds", "lengths_at_its_top_Å": {"C–H, parting": 1.69}, "barrier_eV": {"r²SCAN+rVV10": 1.71, "rev-vdW-DF2": 1.91, "optB88-vdW": 1.9, "spread": "0.20 eV (12%)"}, "top_eV": {"r²SCAN+rVV10": 1.1, "rev-vdW-DF2": 1.39, "optB88-vdW": 1.13, "spread": "0.29 eV (26%)"}, "reaction_energy_eV": {"r²SCAN+rVV10": 0.6, "rev-vdW-DF2": 0.94, "optB88-vdW": 0.69, "spread": "0.34 eV (57%)"}, "vibrations": "estimated", "log10_prefactor_per_second_at_250_C": 12.2, "notes_on_the_results": {"doubts": ["By r²SCAN+rVV10 at 250 °C its H could return within a second, so its rate holds only if that H is carried off.", "Its saddle wasn't followed down to the reactants and the products.", "The search moved inhibitors by up to 2.6 Å across the face, and the energies include that. No barrier to those moves was calculated, so the layer may block more than this shows."]}}, "log10_rate_of_the_fastest_reaction_per_site_per_second": {"r²SCAN+rVV10": [-14.0, -11.9, -10.4], "rev-vdW-DF2": [-17.3, -14.6, -12.7], "optB88-vdW": [-14.3, -12.1, -10.6], "spread": [3.3, 2.7, 2.3]}}, "SiO₂": "It wasn't calculated, since this layer isn't shown to stay at any of these temperatures, by any of the methods."}, "precursor_on_a_layer_with_one_molecule_missing": {"Ru(0001)": {"note": "These take the layer as given, though r²SCAN+rVV10 doesn't show it to stay at 150 or 250 or 350 °C.", "cell": "1.57 nm², with 164 atoms in the slab and its layer, 2×2 k-points and a cutoff of 540 eV", "whole_molecule": {"shortest_distances_Å": {"its H to an inhibitor's H": 2.09}, "height_of_its_Ru_above_the_undisturbed_layer's_highest_heavy_atom_Å": 2.7, "bader_charge_of_the_bound_molecule_e": 0.01, "binding_energy_eV": {"r²SCAN+rVV10": -0.64, "rev-vdW-DF2": -0.53, "optB88-vdW": -0.78, "spread": "0.25 eV (39%)"}, "vibrations": "estimated", "desorption": {"log10_rate_constant_per_second": {"r²SCAN+rVV10": [12.5, "at once", "at once"], "rev-vdW-DF2": ["at once", "at once", "at once"], "optB88-vdW": [10.9, 12.5, "at once"]}}}, "fastest_reaction_by_r²SCAN+rVV10_at_250_C": {"equation": "Ru(EtCp)(dmpd) → C₁₄H₁₉Ru* + H*, by C–H scission", "doubts": ["Some of these results are doubtful; see the notes after them."], "sort": "scission of one of its C–H bonds", "lengths_at_its_top_Å": {"C–H, parting": 1.59}, "barrier_eV": {"r²SCAN+rVV10": 1.06, "rev-vdW-DF2": 1.25, "optB88-vdW": 1.25, "spread": "0.19 eV (18%)"}, "reaction_energy_eV": {"r²SCAN+rVV10": -0.21, "rev-vdW-DF2": 0.16, "optB88-vdW": -0.12, "spread": "0.37 eV (176%)"}, "vibrations": "estimated", "log10_prefactor_per_second_at_250_C": 12.6, "notes_on_the_results": {"doubts": ["By r²SCAN+rVV10 at 250 °C its H could return within a second, so its rate holds only if that H is carried off.", "Its saddle wasn't followed down to the reactants and the products.", "The search took the layer to a lower form. Relaxed alone in r²SCAN+rVV10, it lies 0.14 eV lower for the reaction's top, and that energy counts from it. No barrier to the layer's change was calculated.", "The search moved inhibitors by up to 2.8 Å across the face, and the energies include that. No barrier to those moves was calculated, so the layer may block more than this shows."]}}, "log10_rate_of_the_fastest_reaction_per_site_per_second": {"r²SCAN+rVV10": [-5.4, -4.8, -4.4], "rev-vdW-DF2": [-9.0, -7.8, -6.9], "optB88-vdW": [-5.9, -5.3, -4.8], "spread": [3.6, 3.0, 2.5]}}, "SiO₂": "It wasn't calculated, since this layer isn't shown to stay at any of these temperatures, by any of the methods."}, "comparison": {"about": "These are calculated steps on ideal slabs, and no forecast of whether or where a film grows, even where the methods agree. A rule that we built on such steps called 22 of 50 published cases of selective deposition rightly (44%), where always saying “no selectivity” gets 25. What follows comes from the same states as the rates above. The precursor's uptake is how often an empty site gains it for at least a second. Where the bound molecule stays that long, every collision is assumed to count, less any that a calculated saddle before that state turns back. Otherwise it's the collisions times the chance of its likeliest reaction that leaves its central atom there. It has a range where a product can fall back or carry that atom off, or where the whole molecule, if it ignored its neighbours, would fill most sites but leaves within a second, as the further step that uses that state up takes a second or no time. Where r²SCAN+rVV10 has a by-product leave within that second, its calculated exit is the further step, and gives no range. By our own criterion the inhibitor stays where a lone molecule takes the layer's form within 100 s at 100 Pa, and then can't return to the gas within a second. A form that loses an H to a metal, or an acidic one to a bare metallic nitride's N or a metal's adsorbed O (whose hop to the metal is assumed), stays instead unless it's over 0.2 eV uphill in free energy, with that H adsorbed or gone as H₂ at 0.1 Pa, and always where we lack the H's energy. The layer is then taken to be complete, unless heat removes one of its molecules, or takes one over the top of a scission on a metal (other than a β hydrogen's), within a second, which may only thin it, and the precursor then has no rate. Nor has it where a form that wouldn't last crosses such a top, or loses one of two fragments other than H, sooner than it returns to the gas. Otherwise, where no form stays the surface is taken to be clean, though a few molecules may still break there, and where only another form does, whose layer wasn't calculated, the precursor has no rate. A layer is full by our own cut-off on what a further molecule gains, and a missing molecule's site is as it was before the inhibitor came. Further bonds, cross-links and reactions of a molecule's leftover ligands are left out, and only a few sorts of loss were searched. A form that has given off a by-product is assumed not to return, though on a hydroxylated oxide it might, by taking a neighbouring OH's proton.", "the_inhibitor's_fate": {"Ru(0001)": {"r²SCAN+rVV10": ["thins or decomposes", "thins or decomposes", "thins or decomposes"], "rev-vdW-DF2": ["thins or decomposes", "thins or decomposes", "thins or decomposes"], "optB88-vdW": ["thins or decomposes", "thins or decomposes", "thins or decomposes"]}, "SiO₂": {"r²SCAN+rVV10": ["reacts too slowly to stay", "reacts too slowly to stay", "reacts too slowly to stay"], "rev-vdW-DF2": ["reacts too slowly to stay", "reacts too slowly to stay", "reacts too slowly to stay"], "optB88-vdW": ["reacts too slowly to stay", "reacts too slowly to stay", "reacts too slowly to stay"], "HSE06-D3(BJ)": ["reacts too slowly to stay", "reacts too slowly to stay", "reacts too slowly to stay"], "ωB97M-V": ["reacts too slowly to stay", "reacts too slowly to stay", "reacts too slowly to stay"]}}, "log10_of_the_precursor's_uptake_on_Ru(0001)_over_that_on_SiO₂": {"without the inhibitor": {"r²SCAN+rVV10": ["0.0 to 7.8", 7.1, 5.8], "rev-vdW-DF2": ["0.1 to 9.6", 8.1, 6.6], "optB88-vdW": ["0.0 to 4.3", 4.3, 3.4], "spread": [5.3, 3.8, 3.2]}}, "at_250_C": {"the inhibitor": "By r²SCAN+rVV10, on Ru(0001) the inhibitor thins or decomposes, and on SiO₂ it reacts too slowly to stay. On Ru(0001) the layer's form lasts only if the H that it loses is carried off. On Ru(0001) heat removes a better-held molecule of the layer in about 10^-6 s (C₂H₅O* → C₂H₄O + H*, +1.3 eV). What that leaves can differ from the calculated gap. On SiO₂ the inhibitor would react in about 10^2.5 s, so a longer dose or a slightly lower barrier would leave some of it.", "without the inhibitor": "By r²SCAN+rVV10, on Ru(0001) the precursor binds by 3.2 eV and stays, and is assumed to be taken up at every collision, which is an upper limit, as any barrier on its way in is left out. On Ru(0001) its bound state already has a bond far longer than in the gas, and so is partly reacted. On SiO₂ the precursor is taken up by reacting (O–H* + Ru(EtCp)(dmpd) → O–Ru(EtCp)* + Hdmpd), at very roughly 10^-3 s⁻¹. On SiO₂ the top is approximate, so the rate is rough. Its calculated uptake is at least tenfold faster on Ru(0001) by all 3 methods."}}, "run_times": {"about": "Measured hours of all the calculations that this pair draws on, most of which other records share. A card is a GPU.", "programs": ["dft", "dft", "PET-MAD-S 1.6.0", "dft-python", "simple-dftd3 1.7"], "r²SCAN+rVV10": {"core_hours": 2435.81, "card_hours": 0.51}, "rev-vdW-DF2": {"core_hours": 258.69}, "optB88-vdW": {"core_hours": 250.74}, "HSE06-D3(BJ)": {"core_hours": 8.7, "card_hours": 0.21}, "ωB97M-V": {"core_hours": 1.73, "card_hours": 0.51}, "searches, and other runs": {"core_hours": 812.34, "card_hours": 0.32}}}